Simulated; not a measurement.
{"formula": "Y2CrB6", "space_group": "Pbam", "property": "relaxed structure and formation energy", "method": {"name": "r²SCAN", "program": "dft", "known_error": "On magnetic metals in our tests, it missed measured formation enthalpies by 0.08 eV per atom and volumes by 2% on average. Its competing phases and elements may have used any of our builds. Put on one zero, their energies agreed within 0.13 meV per atom in nine of ten, but about one magnetic run in fifty ended in another state."}, "notes": ["A learned potential took the relaxation's first steps, and DFT finished it. No distortion of lower symmetry was looked for, except any that an order of spins or orbitals brings, so the crystal may be unstable against one.", "The hull is built from a list of measured and predicted phases of these elements, in the same method. Most of those were relaxed by a learned potential and then loosely by DFT, which in a few left the potential's cell as it was.", "In our tests the cohesive energies of 22 transition metals missed by 0.4 eV per atom on average, and a compound carries its elements' errors in proportion.", "The states at the Fermi level are averaged over about 0.1 eV.", "A label such as Y1 counts that element's sites, in the structure's order.", "Our list of phases has no other structure of this formula, so none was compared.", "r²SCAN puts the magnetic metals Cr, Fe and Co too low in energy beside many of their compounds, so one that has been made can seem unstable, most of all where that element is among its competing phases. In our tests, the formation energies of CoSb, Co₂P, Zr₂Co, HfCo₂, FeGe, FeSi and Cr₃Si lay about 0.1 to 0.2 eV per atom above measured ones, but those of Pt's alloys with Cr or Fe (CrPt₃, FePt, FePt₃ and Fe₃Pt) lay about as far below.", "r²SCAN can give a metal moments that are too large, or that the real one lacks, and can choose the wrong order."], "caution": "Some of these results are doubtful; see the notes after them.", "structure": {"cell": {"a": 9.196, "b": 11.564, "c": 3.603}, "sites": [["Y", "4g", 0.0579, 0.1296, 0], ["Y", "4g", 0.1763, 0.4146, 0], ["Cr", "4g", 0.1391, 0.6795, 0], ["B", "4h", 0.0166, 0.2886, 0.5], ["B", "4h", 0.053, 0.5672, 0.5], ["B", "4h", 0.1048, 0.9705, 0.5], ["B", "4h", 0.1317, 0.8139, 0.5], ["B", "4h", 0.2092, 0.2352, 0.5], ["B", "4h", 0.2531, 0.0817, 0.5]], "relaxed_in": "r²SCAN", "before_relaxation": {"source": "a guess, made by putting other elements into a known structure and scaling its cell", "space_group": "Pbam", "cell": {"a": 9.199, "b": 11.567, "c": 3.453}, "sites": [["Y", "4g", 0.0554, 0.1287, 0], ["Y", "4g", 0.1777, 0.4138, 0], ["Cr", "4g", 0.1431, 0.6825, 0], ["B", "4h", 0.0195, 0.2875, 0.5], ["B", "4h", 0.0541, 0.5651, 0.5], ["B", "4h", 0.0973, 0.9737, 0.5], ["B", "4h", 0.1295, 0.8197, 0.5], ["B", "4h", 0.2027, 0.2378, 0.5], ["B", "4h", 0.2445, 0.08, 0.5]]}}, "values": {"formation_energy_eV_per_atom": -0.642, "energy_above_hull_meV_per_atom": 35, "cohesive_energy_eV_per_atom": 6.07, "band_gap_eV": 0.0, "states_at_fermi_level_per_eV_per_atom": 0.23, "unenhanced_sommerfeld_coefficient_mJ_per_K2_per_mol_of_atoms": 0.55, "density_g_per_cm3": 5.11, "volume_Å3_per_atom": 10.64, "magnetic_order": "antiferromagnetic", "kind_of_order_is_decided_in_this_method": false, "net_moment_μB_per_formula_unit": 0.0, "dimensions_of_bonding": 3, "is_polar": false, "nearest_neighbours_Å": {"B–B": 1.72, "Cr–B": 2.33, "Y–B": 2.58}, "neighbours": {"Y1": "12 B at 2.58 to 2.61 Å, 2 Cr at 2.85 and 2.86 Å and 6 Y at 3.18 to 3.60 Å", "Y2": "14 B at 2.72 to 2.78 Å, 3 Cr (1 at 3.08, 1 at 3.10 and 1 at 3.21 Å) and 5 Y at 3.47 to 3.60 Å", "Cr": "10 B at 2.33 to 2.38 Å and 5 Y at 2.85 to 3.21 Å", "B1, B2, B5 and B6": "3 B at 1.72 to 1.88 Å, 2 Cr at 2.33 to 2.37 Å and 4 Y at 2.58 to 2.78 Å", "B3": "3 B (1 at 1.83, 1 at 1.87 and 1 at 2.05 Å) and 6 Y (4 at 2.61 and 2 at 2.78 Å)", "B4": "3 B (1 at 1.72, 1 at 1.81 and 1 at 1.83 Å), 2 Cr at 2.38 Å and 4 Y (2 at 2.59 and 2 at 2.78 Å)"}, "shortest_distances_of_other_pairs_Å": {"Cr–Cr": 3.6}, "lowest_mixture_of_other_formulas": [{"formula": "YCrB4", "space_group": "Pbam", "share_of_atoms": 0.667, "formation_energy_eV_per_atom": -0.701, "structure_is_from": "the Materials Project"}, {"formula": "YB2", "space_group": "P6/mmm", "share_of_atoms": 0.333, "formation_energy_eV_per_atom": -0.629, "structure_is_from": "the Materials Project"}], "energy_above_that_mixture_meV_per_atom": 35}, "notes_on_the_results": {"notes": ["The formation energy is relative to hcp Y (ferromagnetic in r²SCAN, unlike the real metal; the moments lower that metal by about 40 meV per Y atom), antiferromagnetic bcc Cr and α-rhombohedral B.", "The magnetic order is undecided, since the lowest states are too close to rank with confidence."]}, "run_times": {"relaxation_and_ground_state": ["The learned potential PET-OMat, first guess at the structure, which DFT may not use (36 atoms): 15 s on 4 vCPUs (AMD EPYC).", "r²SCAN single point, 27 runs: from 11 s (36 atoms, 32 k-points, spin-polarised) to 92 s (144 atoms, 36 k-points, spin-polarised, light settings) on 16 vCPUs, summing to 21 min.", "r²SCAN relaxation, 3 runs (spin-polarised): from 23 s (36 atoms, 108 k-points, 5 steps) to 64 s (72 atoms, 60 k-points, 6 steps) on 16 vCPUs, summing to 2.1 min.", "r²SCAN single point with band energies (72 atoms, 126 k-points, bands at 116 k-points, spin-polarised): 2.6 min on 16 vCPUs (AMD EPYC).", "Together these used 6.8 vCPU-hours."]}}